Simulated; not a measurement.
{"formula": "SrAg3Co4O12", "space_group": "Im-3", "property": "Bader charges", "method": {"name": "r²SCAN+U (U = 2.3 eV on Co), with Bader's analysis of the density", "program": "our DFT code", "known_error": "In our tests on over 100 crystals, our DFT code's and VASP's mean charges of an element differed by 0.01 e in the median, and by about 0.3 e at most, in perchlorates, where our DFT code's match a calculation with all the electrons."}, "notes": ["A Bader charge is not an oxidation state: in a salt it's usually smaller, and in an alloy it also counts how the atoms share the space.", "Our own script averages the atoms' charges, and gives any maximum of the density on a bond between two like atoms of a non-metal or metalloid to those atoms.", "Electrons between the atoms, as in an electride, count as an atom's unless the density has a maximum there.", "The remaining notes are on the crystal's structure and ground state.", "r²SCAN+U can choose the wrong magnetic order, or give one to a crystal that really has none."], "caution": "The crystal's structure or ground state is in some doubt; see the notes after the results.", "structure": {"cell": {"a": 7.423}, "sites": [["Ag", "6b", 0, 0.5, 0.5], ["Sr", "2a", 0, 0, 0], ["Co", "8c", 0.25, 0.25, 0.25], ["O", "24g", 0, 0.186, 0.3014]], "relaxed_in": "r²SCAN+U (U = 2.3 eV on Co)", "starting_structure": "a calculated one from the Open Quantum Materials Database"}, "values": {"mean_charges_e": {"Ag": 1.25, "Sr": 1.61, "Co": 1.61, "O": -0.98}, "mean_basin_volumes_Å3": {"Ag": 12.6, "Sr": 13.7, "Co": 7.3, "O": 10.3}}, "ground_state": {"method": "r²SCAN+U", "program": "our DFT code", "energy_above_hull_meV_per_atom": 71, "magnetic_order": "ferromagnetic"}, "notes_on_the_results": {"notes": ["The remaining notes are on the crystal's structure and ground state.", "The Co ions lie on a symmetry axis and, by a rough count from the net moment, may have their d level partly filled, and no run started from a Jahn–Teller distortion that alternates from ion to ion. So r²SCAN+U could have missed a gap that needs such a distortion, or an order of the orbitals or charges.", "The crystal comes out as a metal with its U, which suits insulators: a U favours moments, and an order of charges or orbitals that would open a gap can be missed."]}, "run_times": {"this_property": ["Our DFT code, r²SCAN+U single point with Bader charges (20 atoms, 8×8×8 k-mesh, spin-polarised): 31 s on 16 vCPUs (Intel Xeon)."]}}